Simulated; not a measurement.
{"formula": "Hf3Si2", "space_group": "P4/mbm", "property": "relaxed structure and ground state", "method": {"name": "vdW-DF-cx", "program": "VASP 6.6.1", "in_general": "The crystal is relaxed with density functional theory in VASP, a plane-wave PAW code, using vdW-DF-cx, a nonlocal van der Waals functional, with spin. DFT starts from a learned potential's guess (PET-MAD or PET-OMat) where that lies near the starting structure, and from the starting structure too where the guess goes far. A few collinear magnetic orders are tried wherever a moment survives, and the relaxation keeps the starting symmetry unless such an order lowers it. All this is at 0 K, for perfectly ordered crystals, without zero-point energy, spin–orbit coupling or a Hubbard U. VASP gives the energies, forces and stresses, and our own optimiser moves the atoms and the cell, with the stress corrected for the finite cutoff."}, "values": {"volume_Å3_per_atom": 17.68, "density_g_per_cm3": 11.11, "formation_energy_eV_per_atom": -0.837, "band_gap_eV": 0.0, "magnetic_order": "none"}, "structure": {"cell": {"a": 6.994, "c": 3.615}, "sites": [["Hf", "2a", 0, 0, 0], ["Hf", "4h", 0.174, 0.674, 0.5], ["Si", "4g", 0.3762, 0.8762, 0]], "relaxed_in": "vdW-DF-cx", "starting_structure": "a calculated one from the Materials Project", "before_relaxation": {"space_group": "P4/mbm", "cell": {"a": 6.99, "c": 3.663}, "sites": [["Hf", "2a", 0, 0, 0], ["Hf", "4h", 0.1732, 0.6732, 0.5], ["Si", "4g", 0.3764, 0.8764, 0]]}}, "notes_on_the_results": {"notes": ["Relaxed Hf₃Si₂: space group P4/mbm, 10 atoms in the primitive cell, 17.68 Å³ per atom, 11.11 g/cm³", "Neighbours: Hf1 has 4 Si at 2.77 Å and 10 Hf (8 at 3.15 and 2 at 3.61 Å). Hf2 has 6 Si (2 at 2.70 and 4 at 2.78 Å) and 11 Hf at 3.15 to 3.65 Å. Si has 1 Si at 2.45 Å and 8 Hf (2 at 2.70, 2 at 2.77 and 4 at 2.78 Å).", "Formation energy: −0.837 eV per atom, from hcp Hf (space group P6_3/mmc) and Si (space group Fd-3m).", "Magnetism: no moments. No lower state came from starting with parallel spins. The first, coarse run had moments, which died in the relaxation.", "Band gap (vdW-DF-cx): none, so it is a metal. The density of states at the Fermi level, averaged over about 0.1 eV, is 0.70 per eV per atom."]}, "run_times": {"this_calculation": ["VASP, vdW-DF-cx single point, 4 runs (10 atoms): from 42 s (24 k-points, spin-polarised, light settings) to 6.0 min (160 k-points, spin-polarised, light settings) on 16 vCPUs (AMD EPYC), summing to 11 min.", "The learned potential PET-OMat, finite-difference Hessian to precondition DFT's relaxation, 3 runs (10 atoms): 10 to 13 s each on 4 vCPUs (Intel Xeon), summing to 35 s.", "VASP, vdW-DF-cx relaxation, 3 runs (10 atoms): from 3.0 min (252 k-points, 3 steps) to 6.2 min (108 k-points, spin-polarised, 4 steps) on 16 vCPUs (AMD EPYC), summing to 15 min.", "VASP, vdW-DF-cx single point with band energies (10 atoms, 252 k-points, bands at 88 k-points): 1.9 min on 16 vCPUs (AMD EPYC).", "Together these used 7.4 vCPU-hours."]}}